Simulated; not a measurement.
{"film": "amorphous In–Zn oxide (In:Zn = 1:1)", "defect": "a proton", "series": "Protons in whole cells of amorphous In–Ga–Zn oxides, from film to film", "method": "Plane-wave PAW DFT in our DFT code, at the one k-point (¼, ¼, ¼) and at the film's own fixed lattice. r²SCAN found the structures, with the middle of a smooth cutoff at 330 eV in the searches and then at 540 eV. HSE06, DD-PBE0 and HISS are single points at those structures, at 510 eV. DD-PBE0 has 1/ε∞ = 0.248 of exact exchange, by the film's calculated ε∞, and HISS is a double range-separated hybrid. An even number of electrons was relaxed without spin, and then tested for a lower magnetic state in r²SCAN, but not in the hybrids. \"HSE06, relaxed\" has each structure converged again in HSE06. The search alone was at the k-point (½, ½, ½). A site is named by the metals about its O in the perfect film. The proton was relaxed from three starts on every O, and from more on the lower ones, with no anneal of the film. The hydride was relaxed in holes throughout the cell, and again about the lowest. A minimum or a hop wasn't kept if its atoms that move over 0.5 Å are 20 or more, and form a chain across the cell, and so join their own images. A glass can relax for good when it's disturbed. So at low or limiting minima the defect was undone and the film relaxed, and any gain of over 0.05 eV was added back there, and at each minimum that is nearer to that film than to the first. That test can miss a gain, so a low site may still owe some of its depth to one. It can also find a gain that a form hadn't taken, which puts that form too high. At −1, H was also searched throughout the cell as a hydroxyl beside two electrons that metals trap, mostly by drawing two metals together as the O between them made way. That search was at (¼, ¼, ¼), and passed over any form whose undoing left the glass itself lower. Each such form has its own correction for images. It had no hops, so how fast it arises is unknown. The table's energies are r²SCAN single points at 540 eV on the search's structures. An O's lowest minimum may also be one that the search for hops came upon, and the low sites were searched hardest. The cell's lowest were relaxed again at 540 eV. A linear fit of ours, of the hybrids' energies to interatomic distances, then picked any further minima of charge +1 that a hybrid might put under the lowest, and up to three of those were converged too. One was passed over if it lay in another relaxed film, or if its own or a neighbour's undoing showed a gain in r²SCAN, or by that fit one of over half its depth in a hybrid. No value is the fit's. A formation energy has the Fermi level at the same method's conduction edge, with the atoms at rest, counts O from ½O₂ and H from ½H₂, and has Kumagai and Oba's correction for a charge's images, as the mean over the cell's converged structures at that charge. The level is the Fermi level at which the lowest forms that were found at the two charges tie, wherever they lie in the cell. It's counted from that edge, so one in the gap is negative. Lengths, charges and harmonic wavenumbers are r²SCAN's. In, Ga and Zn count as bonded to O within 2.65, 2.35 and 2.5 Å, and to H within 2.45, 2.2 and 2.25. A bond to O is broken or made if it passes that by 0.15 Å on both sides.", "film's_making": "The film is modelled by 7 cubic, periodic and stoichiometric cells of 162 atoms, with no surface and no hydrogen of their own. A learned potential cooled each from a melt, at 10 K/ps from 1,900 to 700 K, at no pressure. 5 more of this film's cells were dropped for beginning to crystallise. r²SCAN relaxed the cells to zero pressure, though a cube keeps a shear stress of about 1 GPa, and aged them: it put a vacancy (neutral, and +2) or a proton at each O, or a hydride beside each metal atom, relaxed, undid that and relaxed again, and kept any form that was over 0.04 eV lower with no O–O or metal–metal bond. A wider search can still find lower ones. A sputtered or ALD film isn't made so, and its structure may differ.", "known_errors": "In six cells of different compositions, r²SCAN's search for the proton went on with more starts at every O and about 70% more hops, which lowered the lowest site in one, by 0.06 eV. An anneal by a learned potential, of 32 ps at up to 900 K, then led to a deeper site in two, by 0.12 and 0.18 eV (9 and 15% of the long-range barrier), or in all six, by up to 0.5, if changes that span the cell count. None of those cells was of lowered density. Some of a site's depth in a hybrid may be a gain of the film's that r²SCAN lacks. The remaining tests were of defects at single sites in such films. Forms in five compositions were relaxed again in cells eight times as large, in r²SCAN at the lower cutoff and with no new search. Some bare vacancies then gave their electrons to the band, and fell by 0.4 to 1.5 eV (30% of r²SCAN's gap or more), so the small cell can hold forms that a film wouldn't. They were all three neutral ones whose filled level lay within 0.3 eV of the conduction edge, three of 13 from there to 0.7, and seven of nine at +1 within 0.6, but none of 13 deeper forms. With electrons kept at the defect, 39 levels moved by 0.05 eV (root mean square; 4% of that gap), and 81 formation energies by 0.06, but 20 others, in which more than five atoms move over 0.5 Å, by 0.18 (15%). At the same structures, 16 r²SCAN levels differed in VASP by 0.04 eV, and 40 formation energies by 0.07 (root mean squares; 3 and 5% of the gap). From each method's conduction edge, 29 levels lay on average 0.57 eV higher in r²SCAN than in the RPA with G₀W₀'s edge, and 0.40 higher in HSE06 (19 and 14% of G₀W₀'s gap). DD-PBE0's and HISS's differed from the RPA's by 2 and 5% of it (root mean squares), though their gaps are 17% wider. Those tests were made before the hydroxyl was searched at −1. With about twice the starts its energy stayed within 0.05 eV at 17 of 24 sites, fell at six, by up to 0.3 eV (about 25% of r²SCAN's gap), and rose at one, by 0.4. A site then also starts from the whole cell's other minima, which lowered about one in eight, by a median of 0.3 eV and up to 1.2. Others may be missed by as much. In cells eight times as large, 20 forms with two electrons trapped beside one H were relaxed again too. Five of the nine whose filled level lay over r²SCAN's conduction edge or within 0.3 eV of it gave them to the band, but none of 11 deeper ones. With their electrons kept, their levels moved by 0.05 eV (root mean square; 3% of r²SCAN's gap). With the hydroxyl, 13 r²SCAN levels differed in VASP by 0.02 eV (2% of the gap), and 11 lay on average 0.57 eV over the RPA's, HSE06's 0.36 over, DD-PBE0's 0.04 under and HISS's 0.06 over (19, 12, 1 and 2% of G₀W₀'s gap). The correction for images puts its whole charge at the H, which by a model of two point charges lowers its level by about 0.02 eV.", "lab_check": "We found no measured thermodynamic level or formation energy of this defect in an amorphous film, so those and their trends with composition are unchecked. r²SCAN and HSE06 make H a shallow donor in crystalline ZnO, In₂O₃ and β-Ga₂O₃, as H or muonium is observed to be, while DD-PBE0 and HISS put its (+1/−1) level 0.3 eV under β-Ga₂O₃'s conduction edge. In dense amorphous InGaZnO₄ each method makes the lowest H⁺ stabler than the lowest H⁻ up to the conduction edge, in all eight cells, and in HSE06 no neutral atom was stable at any of 58 sites, as measured carriers and muons imply. A hydroxyl beside two trapped electrons, which was searched after that check, is stabler than the cell's lowest H⁺ at the edge in one of them in DD-PBE0 and HISS, and in none in r²SCAN or HSE06. With no bar set, H⁻'s filled level there (at the 50 or so sites where it stood out from the valence band) was on average 27% shallower in HSE06 than a measured state that grows with H but may be OH's, and 3 to 6% deeper in HISS and DD-PBE0. Five of hydrogen's harmonic wavenumbers in crystalline ZnO and In₂O₃ were 5.3% from measured ones in r²SCAN (root mean square, with the stretches' anharmonicity taken out), which just misses our bar of 5%. HSE06's gap of amorphous InGaZnO₄ is 21% under measured ones, and DD-PBE0's and HISS's are 8 to 9% over.", "cell": {"name": "cell 5", "atoms": "In36 Zn36 O90", "side_Å": 12.79, "film's_density_g/cm³": 6.32, "defects_per_cm³": "5e+20"}, "table_in_r²SCAN": {"columns": "the O and its metals; and at its lowest minimum, H's distances to that O and to the next in Å, the furthest move of an atom of the film in Å, and the energy. Energies are in eV, over the table's lowest.", "rows": ["72 In2Zn2 0.982 2.11 0.2 1.51", "73 In3Zn 0.975 2.29 0.9 1.22", "74 In3Zn 0.989 1.82 1.0 0.69", "75 InZn3 0.973 2.20 0.9 1.17", "76 In2Zn2 0.971 2.57 0.8 0.63", "77 InZn3 1.051 1.40 1.1 1.29", "78 In4 0.975 2.12 0.9 0.44", "79 In2Zn2 0.973 2.16 0.8 0.66", "80 InZn3 0.982 1.92 0.5 1.13", "81 In3Zn 0.983 1.96 0.3 1.28", "82 In2Zn2 0.980 1.87 0.5 1.67", "83 In4 0.993 1.64 1.1 0.60", "84 In4 0.969 2.50 0.7 1.10", "85 In2Zn3 0.975 2.01 0.8 0.94", "86 In2Zn 0.981 1.94 0.6 1.00", "87 In2Zn2 1.000 1.77 0.8 1.23", "88 In3Zn 0.977 2.04 0.3 1.28", "89 In2Zn2 0.986 1.83 0.6 1.32", "90 In2Zn2 1.034 1.53 1.0 0.81", "91 In4 1.006 1.61 0.5 0.84", "92 In3Zn 0.971 1.91 0.5 0.81", "93 In3Zn 0.995 1.73 0.5 1.18", "94 In2Zn2 0.966 2.56 0.7 0.82", "95 InZn2 0.977 2.09 0.2 1.45", "96 In3Zn 1.016 1.61 0.7 0.77", "97 In2Zn2 0.991 1.70 0.6 0.62", "98 In3Zn 1.004 1.67 0.7 0.75", "99 InZn3 1.014 1.56 0.6 0.99", "100 InZn2 0.983 2.06 0.4 0.82", "101 In3Zn 0.976 1.80 0.8 0.87", "102 Zn4 0.974 2.24 1.8 0.50", "103 In2Zn2 0.969 2.47 0.6 1.27", "104 InZn3 0.967 2.35 0.7 1.20", "105 InZn2 1.005 1.68 0.8 0.34", "106 In3Zn 0.973 2.18 0.8 0.36", "107 In2Zn2 1.012 1.59 0.6 0.58", "108 In2Zn2 1.020 1.55 1.1 0.71", "109 In2Zn2 0.993 1.91 0.8 0.95", "110 In2Zn2 1.005 1.75 0.7 1.13", "111 In3Zn 0.969 2.09 1.4 0.90", "112 Zn4 0.976 2.07 0.7 0.48", "113 In2Zn 0.965 2.50 0.8 0.90", "114 In3Zn 0.970 2.08 1.4 1.11", "115 In2Zn2 0.971 2.11 1.4 0.84", "116 InZn3 1.024 1.46 1.5 0.17", "117 In3 1.026 1.54 0.8 0.59", "118 In3Zn 0.984 1.86 0.5 1.22", "119 In2Zn2 0.991 1.86 0.9 1.23", "120 In2Zn2 0.980 2.03 0.6 1.14", "121 In2Zn2 0.980 2.03 0.4 1.35", "122 In4 1.036 1.50 0.3 0.84", "123 In3Zn 1.015 1.57 0.7 1.14", "124 InZn3 0.983 1.90 1.1 0.52", "125 In3 1.013 1.62 0.5 0.59", "126 In4 0.990 1.77 0.7 1.25", "127 InZn2 1.002 1.71 0.6 0.00", "128 In2Zn 1.007 1.63 0.6 0.88", "129 InZn2 1.015 1.66 0.5 0.46", "130 In2Zn2 0.970 2.18 1.0 0.38", "131 In3Zn 0.989 1.87 0.4 1.54", "132 In2Zn 0.976 2.14 0.3 0.20", "133 In3 1.035 1.57 0.4 0.16", "134 In2Zn2 1.001 1.67 0.8 0.97", "135 In4 0.972 2.08 1.1 0.64", "136 In2Zn2 0.994 1.65 0.6 0.70", "137 Zn3 0.971 2.51 0.3 0.66", "138 In3Zn 0.980 2.19 0.5 1.54", "139 In2Zn2 0.990 1.79 0.9 0.94", "140 In2Zn2 0.981 1.82 0.8 0.71", "141 In3Zn 1.050 1.46 0.8 0.99", "142 In2Zn2 0.979 2.13 1.0 0.94", "143 In2Zn 0.968 2.46 0.2 0.88", "144 In3Zn 0.998 1.94 0.3 0.84", "145 In3 0.971 2.32 1.0 1.10", "146 InZn4 0.993 1.77 1.1 0.96", "147 Zn4 0.995 1.80 1.1 1.09", "148 In4 1.004 1.69 0.5 1.22", "149 In3Zn 0.968 2.19 0.7 1.12", "150 InZn3 0.992 1.75 0.7 1.06", "151 In4 0.987 1.81 0.5 1.12", "152 InZn2 0.964 2.50 0.4 0.71", "153 InZn3 0.997 1.74 0.3 0.57", "154 In2Zn2 0.971 2.31 0.6 0.98", "155 InZn3 1.014 1.57 0.6 0.78", "156 In3Zn 0.976 2.06 0.5 1.53", "157 In2Zn2 1.019 1.56 0.7 0.97", "158 InZn3 0.982 1.93 0.5 0.69", "159 In2Zn3 0.974 2.02 0.7 1.18", "160 In2Zn2 1.009 1.65 0.6 1.38", "161 In4 1.003 1.81 0.8 1.20"], "mean_eV": 0.91, "standard_deviation_eV": 0.34, "mean_by_metals_eV": {"In3": "0.61 at 4 sites", "InZn2": "0.63 at 6 sites", "Zn4": "0.69 at 3 sites", "In2Zn": "0.77 at 5 sites", "InZn3": "0.87 at 11 sites", "In4": "0.93 at 10 sites", "In2Zn2": "0.98 at 27 sites", "In3Zn": "1.06 at 20 sites"}}, "cell's_gap_eV": {"r²SCAN": 0.99, "HSE06": 2.07, "DD-PBE0": 2.74, "HISS": 2.95, "HSE06, relaxed": 2.12}, "lowest_at_charge_+1": [{"site": "O 127 (InZn2)", "its_metals_in_the_perfect_film_(and_how_many_O_each_has)": "Zn at 1.84 Å (4 O), Zn at 1.90 Å (4 O), In at 2.09 Å (5 O)", "hydrogen_is": "a hydroxyl", "hydrogen": [{"nearest_O_Å": 1.002, "next_O_Å": 1.71, "between_those_O_Å": 2.71, "nearest_O's_metals": "Zn at 1.90 Å (4 O), Zn at 2.03 Å (4 O), In at 2.35 Å (5 O)", "Bader_charge_e": 0.63}], "H's_wavenumbers_cm⁻¹": [2985, 1118, 1098], "film's_change": {"furthest_move": "In by 0.55 Å", "move_over_0.5_Å": "1 In and 1 Zn", "bonds_broken": "1 In–O and 1 Zn–O", "bonds_made": "1 In–O"}, "atoms_within_3.5_Å_xyz": "H 0.00 0.00 0.00; O 0.78 0.44 -0.44; O -1.27 -0.74 0.88; Zn 0.35 1.90 -1.58; Zn 1.60 -0.99 -1.64; O 0.65 -2.48 -0.71; O 1.70 -0.85 1.93; In 2.06 1.12 1.41; In -0.20 -1.05 2.75; In -1.38 -2.68 0.03; In -3.06 0.47 0.70; O 0.94 2.81 1.69; In 2.10 -2.56 0.88", "formation_energy_eV": {"r²SCAN": -1.61, "HSE06": -1.52, "DD-PBE0": -1.22, "HISS": -1.14, "HSE06, relaxed": -1.46}}, {"site": "O 133 (In3)", "its_metals_in_the_perfect_film_(and_how_many_O_each_has)": "In at 2.08 Å (5 O), In at 2.12 Å (6 O), In at 2.12 Å (6 O)", "hydrogen_is": "a hydroxyl", "hydrogen": [{"nearest_O_Å": 1.035, "next_O_Å": 1.57, "between_those_O_Å": 2.6, "nearest_O's_metals": "In at 2.21 Å (5 O), In at 2.30 Å (6 O), In at 2.30 Å (6 O)", "Bader_charge_e": 0.63}], "H's_wavenumbers_cm⁻¹": [2425, 1245, 1202], "film's_change": {"furthest_move": "O by 0.38 Å", "bonds_broken": "1 In–O and 1 Zn–O"}, "atoms_within_3.5_Å_xyz": "H 0.00 0.00 0.00; O -0.75 -0.46 0.55; O 1.22 0.67 -0.72; In -0.90 -2.48 -0.32; In 0.40 -0.88 2.49; O 1.10 -2.26 -1.03; In -2.69 0.77 0.36; Zn 1.98 -0.67 -1.92; O 2.30 -0.65 1.63; Zn 0.79 2.06 -1.89; In 2.47 1.34 0.95; O 0.14 1.08 3.30", "formation_energy_eV": {"r²SCAN": -1.45, "HSE06": -1.32, "DD-PBE0": -1.03, "HISS": -0.93, "HSE06, relaxed": -1.28}}], "lowest_H⁻_at_charge_−1,_from_170_starts": [{"hydrogen_is": "H on metal", "hydrogen": [{"nearest_O_Å": 2.779, "its_metals": "Zn at 1.73 Å (3 O), In at 1.92 Å (5 O)", "Bader_charge_e": -0.45}], "H's_wavenumbers_cm⁻¹": [1422, 869, 532], "film's_change": {"furthest_move": "Zn by 1.02 Å", "move_over_0.5_Å": "1 Zn, 3 O and 2 In", "bonds_broken": "2 In–O and 2 Zn–O", "bonds_made": "2 In–O and 1 Zn–O"}, "atoms_within_3.5_Å_xyz": "H 0.00 0.00 0.00; Zn 1.18 0.84 -0.95; In -1.92 0.02 0.08; O 2.72 -0.27 -0.48; O -1.87 1.90 -0.86; O -1.87 -1.91 -1.05; Zn 2.47 0.01 1.47; O 1.18 2.67 -0.35; O -2.17 -1.38 1.73; O 0.77 0.96 -2.87; O 1.44 -1.55 2.31; Zn -0.30 -3.08 -1.20; Zn 1.16 2.78 1.64; O 1.85 1.39 2.62", "formation_energy_eV": {"r²SCAN": 0.82, "HSE06": 0.71, "DD-PBE0": 0.41, "HISS": 0.36, "HSE06, relaxed": 0.63}}, {"hydrogen_is": "H on metal", "hydrogen": [{"nearest_O_Å": 2.86, "its_metals": "In at 1.79 Å (5 O)", "Bader_charge_e": -0.42}], "H's_wavenumbers_cm⁻¹": [1530, 577, 474], "film's_change": {"furthest_move": "O by 0.34 Å", "bonds_made": "1 In–O"}, "atoms_within_3.5_Å_xyz": "H 0.00 0.00 0.00; In -1.75 0.10 -0.38; Zn 2.45 -0.03 0.89; O 1.53 -1.58 1.82; O -2.24 -1.39 1.23; O 2.76 -0.27 -1.00; O -1.76 1.96 -1.39; O -1.75 -1.86 -1.59; In -0.54 -1.73 2.50; Zn 1.20 2.69 0.97; Zn 2.10 1.23 -2.01; O 1.34 2.69 -1.00; O 2.02 1.42 2.03; O -2.65 1.43 1.30; Zn -0.19 -3.01 -1.78", "formation_energy_eV": {"r²SCAN": 0.98, "HSE06": 0.91, "DD-PBE0": 0.61, "HISS": 0.57, "HSE06, relaxed": 0.84}}], "level_(+1/−1)_with_H⁻_alone_at_−1,_from_the_conduction_edge_eV": {"r²SCAN": 1.22, "HSE06": 1.11, "DD-PBE0": 0.81, "HISS": 0.75, "HSE06, relaxed": 1.05}, "methods_agree_on_its_sign": true, "lowest_hydroxyls_beside_two_trapped_electrons_at_charge_−1,_from_405_starts": [{"hydrogen_is": "a hydroxyl", "hydrogen": [{"nearest_O_Å": 0.974, "next_O_Å": 2.02, "between_those_O_Å": 2.97, "nearest_O's_metals": "Zn at 2.04 Å (4 O), Zn at 2.11 Å (5 O), Zn at 2.14 Å (4 O)", "Bader_charge_e": 0.59}], "trapped_electrons": {"of_the_highest_filled_level": "In with 3 O has 22% (and gains 0.69 e), Zn with 4 O has 13% (and gains 0.23 e)", "closest_of_those_metals": "In–Zn at 2.63 Å, against 3.12 in the perfect film"}, "H's_wavenumbers_cm⁻¹": [3557, 893, 690], "film's_change": {"furthest_move": "O by 1.48 Å", "move_over_0.5_Å": "1 O", "bonds_broken": "1 In–O", "bonds_made": "1 Zn–O"}, "atoms_within_3.5_Å_xyz": "H 0.00 0.00 0.00; O -0.56 0.79 -0.04; O 0.75 -1.84 0.36; Zn 2.15 -0.71 0.89; Zn -2.47 -0.09 0.35; Zn -0.41 2.16 1.46; Zn -1.30 1.63 -1.83; O 2.78 0.57 -0.66; O 2.46 0.74 2.12; O 0.09 1.18 -3.12; In 1.16 -2.75 -1.52; O 1.05 3.17 0.44; Zn 2.59 2.07 0.58; In -1.76 -0.69 2.80; O -2.99 1.43 -0.80", "formation_energy_eV": {"r²SCAN": 0.48, "HSE06": 0.39, "DD-PBE0": 0.1, "HISS": 0.28, "HSE06, relaxed": 0.32}, "notes": ["Here, in r²SCAN and HSE06, the highest filled level lies over the conduction edge or within 0.3 eV of it, so in a larger cell the band may take its electrons."]}, {"hydrogen_is": "a hydroxyl", "hydrogen": [{"nearest_O_Å": 0.978, "next_O_Å": 1.98, "between_those_O_Å": 2.92, "nearest_O's_metals": "In at 2.16 Å (6 O), In at 2.22 Å (5 O)", "Bader_charge_e": 0.59}], "trapped_electrons": {"of_the_highest_filled_level": "In with 4 O has 18% (and gains 0.65 e), Zn with 3 O has 16% (and gains 0.36 e)", "closest_of_those_metals": "In–Zn at 2.51 Å, against 2.92 in the perfect film"}, "H's_wavenumbers_cm⁻¹": [3493, 948, 792], "film's_change": {"furthest_move": "O by 2.14 Å", "move_over_0.5_Å": "8 O, 1 Zn and 2 In", "bonds_broken": "6 In–O and 4 Zn–O", "bonds_made": "5 In–O and 3 Zn–O"}, "atoms_within_3.5_Å_xyz": "H 0.00 0.00 0.00; O -0.45 -0.74 -0.45; O 1.46 1.13 0.73; Zn 2.48 0.09 -0.49; O -0.88 -0.16 2.40; In -1.20 -1.89 1.29; In -2.26 -0.27 -1.53; Zn 0.89 2.63 -0.23; O -2.99 1.21 0.16; O -2.98 -1.71 0.10; O 2.51 -0.27 -2.34; In 2.45 -1.64 1.88", "formation_energy_eV": {"r²SCAN": 0.53, "HSE06": 0.31, "DD-PBE0": 0.02, "HISS": 0.1, "HSE06, relaxed": 0.27}, "notes": ["Here, in r²SCAN, the highest filled level lies over the conduction edge or within 0.3 eV of it, so in a larger cell the band may take its electrons.", "The film doesn't go back once this form is undone, but in r²SCAN stays 1.84 eV over where it began, which could hide a gain of its own."]}, {"hydrogen_is": "a hydroxyl", "hydrogen": [{"nearest_O_Å": 0.993, "next_O_Å": 1.75, "between_those_O_Å": 2.74, "nearest_O's_metals": "Zn at 1.89 Å (4 O), In at 2.30 Å (5 O), Zn at 2.34 Å (3 O)", "Bader_charge_e": 0.61}], "trapped_electrons": {"of_the_highest_filled_level": "Zn with 3 O has 20% (and gains 0.49 e), In with 5 O has 17% (and gains 0.47 e)", "closest_of_those_metals": "Zn–In at 2.81 Å, against 4.70 in the perfect film"}, "H's_wavenumbers_cm⁻¹": [3161, 1126, 962], "film's_change": {"furthest_move": "Zn by 1.48 Å", "move_over_0.5_Å": "1 Zn and 1 In", "bonds_broken": "1 In–O and 2 Zn–O", "bonds_made": "2 In–O and 1 Zn–O"}, "atoms_within_3.5_Å_xyz": "H 0.00 0.00 0.00; O 0.79 0.37 -0.48; O -1.27 -0.81 0.89; Zn 0.43 1.80 -1.66; Zn 0.29 -1.15 -2.19; In 2.11 1.05 1.28; O 0.59 -2.53 -0.79; O 1.75 -0.89 1.90; In -0.15 -1.10 2.71; In -1.44 -2.73 -0.01; In -3.02 0.46 0.71; O 1.02 2.76 1.61; In 2.12 -2.53 0.73", "formation_energy_eV": {"r²SCAN": 0.73, "HSE06": 0.6, "DD-PBE0": 0.32, "HISS": 0.51, "HSE06, relaxed": 0.53}, "notes": ["Here, in r²SCAN and HSE06, the highest filled level lies over the conduction edge or within 0.3 eV of it, so in a larger cell the band may take its electrons."]}], "that_level_with_the_lower_of_H⁻_and_a_hydroxyl_beside_two_trapped_electrons_eV": {"r²SCAN": 1.04, "HSE06": 0.91, "DD-PBE0": 0.62, "HISS": 0.62, "HSE06, relaxed": 0.87}, "methods_agree_on_that_one's_sign": true, "note_on_it": "In r²SCAN it rests on a shallow trap, whose electrons the band may take in a larger cell.", "notes": ["The defect was undone at 46 minima of charge +1, and the film gained under 0.05 eV at each."], "run_times": ["rough r²SCAN relaxations of a search, in our DFT code, 181 runs (162 to 163 atoms): 95 to 3,304 s each on 4 vCPUs (AMD EPYC, Intel Xeon).", "r²SCAN single points at the search's sites, with the search for lower states, in our DFT code, 4 runs (163 atoms): 77 to 100 s each on one H200.", "r²SCAN relaxation and single point, in our DFT code, 10 runs (162 to 163 atoms): 11 to 18 s each on one H200.", "single points in HSE06, DD-PBE0, HISS, with the search for lower states, in our DFT code, 21 runs (162 to 163 atoms): 35 to 75 s each on one H200.", "HSE06 relaxation and single point, in our DFT code, 10 runs (162 to 163 atoms): 20 to 36 s each on one H200.", "rough r²SCAN relaxations of a search, in our DFT code (162 atoms): 44 s on 8 vCPUs (AMD EPYC).", "single points in r²SCAN, HSE06, DD-PBE0, HISS, with the search for lower states, in our DFT code (162 atoms): 119 s on one H200.", "single points in HSE06, with the search for lower states, in our DFT code (162 atoms): 34 s on one H200.", "the whole cell's rough r²SCAN force constants, by finite differences, in our DFT code, 18 runs (163 atoms): 112 to 155 s each on one H200.", "r²SCAN saddle search and single point, in our DFT code, 11 runs (163 atoms): 13 to 21 s each on one H200.", "HSE06 saddle search and single point, in our DFT code, 11 runs (163 atoms): 26 to 59 s each on one H200.", "the molecule H₂ in each method, in our DFT code (2 atoms): 56 s on one H200.", "r²SCAN saddle search and single point, in our DFT code (163 atoms): 181 s on 8 vCPUs (AMD EPYC).", "single points in HSE06, DD-PBE0, HISS, with the search for lower states, in our DFT code, 4 runs (163 atoms): 40 to 42 s each on one H100.", "HSE06 saddle search and single point, in our DFT code (163 atoms): 30 s on one H100.", "the whole cell's rough r²SCAN force constants, by finite differences, in our DFT code (163 atoms): 144 s on one H100.", "r²SCAN force constants by finite differences, in our DFT code, 9 runs (163 atoms): 10 to 23 s each on one H200.", "r²SCAN relaxation and single point, in our DFT code, 4 runs (162 to 163 atoms): 241 to 567 s each on 8 vCPUs (Intel Xeon).", "HSE06 relaxation and single point, in our DFT code, 3 runs (163 atoms): 23 to 24 s each on one H100.", "r²SCAN force constants by finite differences, in our DFT code, 3 runs (163 atoms): 308 to 648 s each on 8 vCPUs (AMD EPYC, Intel Xeon)."]}